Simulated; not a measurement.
{"material": "TaV2", "space_group": "Fd-3m (227)", "method": "Plane-wave PAW DFT in our DFT code, on a perfect, fully ordered crystal, which may really be disordered, or stable only at another pressure or temperature. The main method, r²SCAN, relaxed it at 0 K within its space group, and searched its primitive cell for a lower electronic or magnetic state. Its Fermi surface is in r²SCAN, PBEsol, LAK (the meta-GGA of Lebeda, Aschebrock and Kümmel), HSE06 and r²SCAN with spin–orbit coupling, all from that structure and any moments, with no further search. Spin–orbit coupling is left out unless it's named. The interpolated bands were cut into sheets at a row of energies, for a thermal mean at 295 K, and Chambers's formula was summed over the electrons' semiclassical orbits on them, without magnetic breakdown. Except in any section on phonons, the scattering isn't calculated. Every state is assumed to have either the same mean free path λ or the same relaxation time, whose size then cancels from the weak-field Hall coefficient. In r²SCAN, PBEsol, LAK, HSE06 and r²SCAN with spin–orbit coupling the sheets are the program's coarser ones, since the run with the usual ones failed. The Hall tensors for assumed scattering in r²SCAN, PBEsol, LAK, HSE06 and r²SCAN with spin–orbit coupling, at 295 K, and any bands' parts of them, come instead from further runs, in which our own code summed the weak-field limit of Chambers's formula over the sheets' triangles, with no orbits. Those sheets were cut at the usual accuracy, though in PBEsol, LAK, HSE06 and r²SCAN with spin–orbit coupling without the program's optional refinement.", "definitions": "The Hall tensor R is that of E = (R B) × J, and is negative for electrons. Its mean is a third of its trace. The Hall density is 1/|eR|, from that mean, and counts the carriers only for a single round pocket. ρλ is the resistivity times an equal path, and its mean is that of the mean conductivity. The Hall mobility is the size of the mean R over the mean resistivity, so in an anisotropic metal it mixes directions. It's left out where the anisotropy is extreme, or puts it above the mobility for every choice of axes. The ballistic conductance is per area of the named plane. x lies along a, y in the plane of a and b, and z at right angles to both.", "tests": "Our tests, as shares of a Hall tensor's largest component (or of 0.5e-10 m³/C, if that is more), for assumed scattering: in the main method, finer meshes and sheets moved about 4,000 metals' tensors at 0 K by a median 0.3%, about one in 100 by over 10%, and the worst by 56%. Our own sum over the triangles stands in for the orbits where the usual sheets failed, where ρλ differs over tenfold between directions, or where the tensors at 0 and 295 K lie very far apart. In PBEsol, VASP with BoltzTraP2 repeated 131 cells of up to 8 atoms within a median 2.5% for equal paths and 5% for equal times, though a tenth were over about 20% off, and the worst 73%. The finer settings moved the mean transverse magnetoresistance at 100 T nm by a median 0.3% of itself and up to 20%, where it's over 0.001%. HSE06's k-mesh is twice as coarse as the others', and neither it nor the phonons' meshes were tested.", "lab_check": "Our Hall coefficients missed their lab check, which was fixed beforehand for equal paths. In 15 nonmagnetic compounds at room temperature, two of them silicides and none an aluminide, the main method's differed from the measured ones by a median 59%, with one sign wrong, and 5 of 14 elements' signs were wrong too. For equal times the compounds' differed by 57%, with no sign wrong. With the phonons' own scattering they differed by 39%, with no sign wrong, in the 14 that gave a value. Most of the measurements are of films or were read off figures, and three doubtful ones were left out. Other studies of three of our worst misses, which we looked for only afterwards, differ from those used by up to tenfold and lie nearer to ours, so these figures may overstate our errors up to twofold.", "series": ["Crystals in Fd-3m with 2 Ta and 4 X in the primitive cell: Hall coefficients"], "doubts": ["Some of these results are doubtful; see the notes after them."], "with_the_phonons'_scattering": {"method": "The linearised Boltzmann equation was solved at 295 K, at each functional's own 0 K lattice and without spin–orbit coupling, with harmonic phonons and their couplings from density-functional perturbation theory. It leaves out thermal expansion, anharmonicity, defects and all other scattering. The mean free path is ρλ over the resistivity, averaged over three axes.", "doubts": ["Some of these results are doubtful; see the notes after them."], "by_method": {"r²SCAN": {"Hall_coefficient_1e-10_m3_C": 4.18, "resistivity_uohm_cm": 120.0, "mean_free_path_nm": 0.781, "Hall_mobility_cm2_V_s": 3.5, "cell_lengths_A": [7.101, 7.101, 7.101]}}, "the_resistivity's_lab_check": "This method missed its lab check. At room temperature the main method differed from the measured phonon-limited resistivities of 10 compounds by a factor of 1.6 on average (7 too low). Studies of one compound can differ by 70%. It differed from 16 less certain values, most of which include defects' resistance, by a factor of 1.9 on average (15 too low).", "notes_on_the_results": {"doubts": ["In r²SCAN its mean free path is only a few atomic spacings, where the Boltzmann equation is unreliable."]}}, "Hall_coefficient_at_295_K_for_assumed_scattering_1e-10_m3_C": {"r²SCAN": {"equal_mean_free_paths": 3.02, "equal_relaxation_times": 3.05}, "PBEsol": {"equal_mean_free_paths": 2.69, "equal_relaxation_times": 2.61}, "LAK": {"equal_mean_free_paths": 2.95, "equal_relaxation_times": 2.74}, "HSE06": {"equal_mean_free_paths": 3.77, "equal_relaxation_times": 4.14}, "r²SCAN with spin–orbit coupling": {"equal_mean_free_paths": 2.06, "equal_relaxation_times": 3.4}}, "its_mean_for_equal_paths": {"sign": "All 5 methods with a value have it positive, though they share that assumption.", "range_across_methods_1e-10_m3_C": 1.71, "as_percent_of_their_mean_size": 59.0}, "from_that_mean": {"r²SCAN": {"sign": "as of holes", "Hall_density_1e22_per_cm3": 2.07, "Hall_density_per_atom": 0.309, "Hall_mobility_for_each_nm_of_path_cm2_V_s": 3.18}, "PBEsol": {"sign": "as of holes", "Hall_density_1e22_per_cm3": 2.32, "Hall_density_per_atom": 0.346, "Hall_mobility_for_each_nm_of_path_cm2_V_s": 2.99}, "LAK": {"sign": "as of holes", "Hall_density_1e22_per_cm3": 2.11, "Hall_density_per_atom": 0.316, "Hall_mobility_for_each_nm_of_path_cm2_V_s": 2.7}, "HSE06": {"sign": "as of holes", "Hall_density_1e22_per_cm3": 1.65, "Hall_density_per_atom": 0.247, "Hall_mobility_for_each_nm_of_path_cm2_V_s": 3.53}, "r²SCAN with spin–orbit coupling": {"sign": "as of holes", "Hall_density_1e22_per_cm3": 3.03, "Hall_density_per_atom": 0.452, "Hall_mobility_for_each_nm_of_path_cm2_V_s": 1.92}}, "by_band_in_r²SCAN_for_equal_paths": {"about": "The bands near the Fermi level, upwards in energy, but for those with next to no part. Two that a screw axis sticks together on a face of the zone count as one.", "bands": [{"percent_of_the_conductivity": 1.3, "part_of_the_mean_Hall_coefficient_1e-10_m3_C": 0.139}, {"percent_of_the_conductivity": 7.7, "part_of_the_mean_Hall_coefficient_1e-10_m3_C": 0.743}, {"percent_of_the_conductivity": 39.0, "part_of_the_mean_Hall_coefficient_1e-10_m3_C": 2.54}, {"percent_of_the_conductivity": 52.0, "part_of_the_mean_Hall_coefficient_1e-10_m3_C": -0.407}]}, "magnetoresistance": {"about": "The rise of the resistivity in a field, in % and to no finer than 0.001, for equal paths. It depends only on the field times the path. A mean is over fields and currents along x, y and z. These values have no lab check.", "transverse_mean": {"r²SCAN": {"100 T nm": 2.9, "1000 T nm": 60.0}, "PBEsol": {"100 T nm": 2.3, "1000 T nm": 48.0}, "LAK": {"100 T nm": 3.9, "1000 T nm": 84.0}, "HSE06": {"100 T nm": 3.4, "1000 T nm": 69.0}, "r²SCAN with spin–orbit coupling": {"100 T nm": 1.5, "1000 T nm": 37.0}}, "longitudinal_mean": {"r²SCAN": {"100 T nm": 1.4, "1000 T nm": 20.0}, "PBEsol": {"100 T nm": 1.1, "1000 T nm": 18.0}, "LAK": {"100 T nm": 1.9, "1000 T nm": 28.0}, "HSE06": {"100 T nm": 1.4, "1000 T nm": 18.0}, "r²SCAN with spin–orbit coupling": {"100 T nm": 0.55, "1000 T nm": 14.0}}}, "Fermi_surface": {"r²SCAN": {"rho_lambda_1e-16_ohm_m2": 9.48, "mean_speed_1e5_m_s": 2.06, "ballistic_conductance_1e15_S_m2": {"(001)": 0.774, "(110)": 0.796, "(111)": 0.789}}, "PBEsol": {"rho_lambda_1e-16_ohm_m2": 9.02, "mean_speed_1e5_m_s": 2.14, "ballistic_conductance_1e15_S_m2": {"(001)": 0.815, "(110)": 0.836, "(111)": 0.83}}, "LAK": {"rho_lambda_1e-16_ohm_m2": 10.9, "mean_speed_1e5_m_s": 2.05, "ballistic_conductance_1e15_S_m2": {"(001)": 0.673, "(110)": 0.688, "(111)": 0.675}}, "HSE06": {"rho_lambda_1e-16_ohm_m2": 10.7, "mean_speed_1e5_m_s": 2.51, "ballistic_conductance_1e15_S_m2": {"(001)": 0.68, "(110)": 0.705, "(111)": 0.707}}, "r²SCAN with spin–orbit coupling": {"rho_lambda_1e-16_ohm_m2": 10.7, "mean_speed_1e5_m_s": 2.12, "ballistic_conductance_1e15_S_m2": {"(001)": 0.694, "(110)": 0.699, "(111)": 0.696}}}, "at_0_K": {"Hall_coefficient_1e-10_m3_C": {"r²SCAN": {"equal_mean_free_paths": 2.12, "equal_relaxation_times": 2.2}}, "largest_change_of_a_component_with_finer_meshes_and_sheets_in_r²SCAN": {"equal_mean_free_paths": {"1e-10_m3_C": 0.0, "percent_of_the_largest_component": 0.0}, "equal_relaxation_times": {"1e-10_m3_C": 0.002, "percent_of_the_largest_component": 0.1}}}, "copper_calculated_likewise": {"Hall_coefficient_at_295_K_1e-10_m3_C": {"with_the_phonons'_scattering": {"r²SCAN": -0.399, "PBEsol": -0.389, "RPBE": -0.477}, "equal_mean_free_paths": {"r²SCAN": -0.357, "PBEsol": -0.358, "LAK": -0.35, "HSE06": -0.375}, "equal_relaxation_times": {"r²SCAN": -0.452, "PBEsol": -0.453, "LAK": -0.444, "HSE06": -0.472}}, "transverse_magnetoresistance_at_100_T_nm_percent": {"r²SCAN": 0.027, "PBEsol": 0.027, "LAK": 0.027, "HSE06": 0.028}}, "structure_in_r²SCAN": {"conventional_cell": {"lengths_A": [7.1012, 7.1012, 7.1012], "angles_deg": [90.0, 90.0, 90.0]}, "primitive_vectors_A": [[0.0, 3.5506, 3.5506], [3.5506, 0.0, 3.5506], [3.5506, 3.5506, 0.0]], "fractional_sites": [["Ta", 0.75, 0.75, 0.75], ["Ta", 0.5, 0.5, 0.5], ["V", 0.125, 0.125, 0.125], ["V", 0.125, 0.125, 0.625], ["V", 0.125, 0.625, 0.125], ["V", 0.625, 0.125, 0.125]]}, "notes_on_the_results": {"doubts": ["In HSE06 the program warned of a possible lower state, with a gap or unpaired spins, though true metals can get that warning too. None was searched for."]}, "run_times": ["r²SCAN relaxation of the crystal, with a search for lower electronic states, in our DFT code (6 atoms): 71 s on 32 vCPUs (Intel Xeon).", "r²SCAN Fermi sheets at 295 K, with their orbits in a magnetic field, in our DFT code, in which at least one calculation stopped for want of memory: 30 s on 16 vCPUs (AMD EPYC 9755).", "r²SCAN Fermi sheets at 295 K, with their orbits in a magnetic field, in our DFT code (6 atoms): 89 s on 16 vCPUs (Intel Xeon).", "r²SCAN Fermi sheets at 0 K, with their orbits in a magnetic field, in our DFT code, 2 runs (6 atoms): 25 to 47 s each on 16 vCPUs (AMD EPYC).", "PBEsol Fermi sheets at 295 K, with their orbits in a magnetic field, in our DFT code, in which at least one calculation stopped for want of memory: 31 s on 16 vCPUs (AMD EPYC 9755).", "PBEsol Fermi sheets at 295 K, with their orbits in a magnetic field, in our DFT code (6 atoms): 39 s on 16 vCPUs (Intel Xeon).", "LAK Fermi sheets at 295 K, with their orbits in a magnetic field, in our DFT code, in which at least one calculation stopped for want of memory: 21 s on 16 vCPUs (AMD EPYC).", "LAK Fermi sheets at 295 K, with their orbits in a magnetic field, in our DFT code (6 atoms): 150 s on 16 vCPUs (AMD EPYC).", "HSE06 Fermi sheets at 295 K, with their orbits in a magnetic field, in our DFT code, in which at least one calculation stopped for want of memory: 71 s on 16 vCPUs (Intel Xeon).", "HSE06 Fermi sheets at 295 K, with their orbits in a magnetic field, in our DFT code (6 atoms): 173 s on 16 vCPUs (Intel Xeon).", "r²SCAN with spin–orbit coupling Fermi sheets at 295 K, with their orbits in a magnetic field, in our DFT code, in which at least one calculation stopped for want of memory: 177 s on 16 vCPUs (Intel Xeon).", "r²SCAN with spin–orbit coupling Fermi sheets at 295 K, with their orbits in a magnetic field, in our DFT code (6 atoms): 74 s on 16 vCPUs (Intel Xeon).", "r²SCAN phonons and their Hall coefficient, in our DFT code (6 atoms): 1,479 s on 32 vCPUs (AMD EPYC).", "r²SCAN Fermi sheets at 295 K, for the sum over their triangles, in our DFT code (6 atoms): 161 s on 16 vCPUs (AMD EPYC).", "PBEsol Fermi sheets at 295 K, for the sum over their triangles, in our DFT code (6 atoms): 35 s on 16 vCPUs (AMD EPYC).", "LAK Fermi sheets at 295 K, for the sum over their triangles, in our DFT code, in which at least one calculation stopped for want of memory: 42 s on 16 vCPUs (Intel Xeon).", "LAK Fermi sheets at 295 K, for the sum over their triangles, in our DFT code (6 atoms): 32 s on 32 vCPUs (AMD EPYC).", "HSE06 Fermi sheets at 295 K, for the sum over their triangles, in our DFT code (6 atoms): 123 s on 16 vCPUs (AMD EPYC).", "r²SCAN with spin–orbit coupling Fermi sheets at 295 K, for the sum over their triangles, in our DFT code (6 atoms): 52 s on 16 vCPUs (AMD EPYC)."]}